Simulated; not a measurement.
{"material": "amorphous Zr₀.₇Al₀.₃O₁.₃₅N₀.₃₄ on GaN", "family": "amorphous insulators on GaN and silicon carbide", "design": {"channel": "GaN", "host": "Zr", "guest": "Al", "share": 0.3, "nitrogen": 0.2}, "what": "one cell of amorphous Zr₀.₇Al₀.₃O₁.₃₅N₀.₃₄", "formula": "Al12Zr28N14O53", "method": "Quenched from the melt with the learned potential PET-MAD, which also gave the vibrations, and relaxed with its cell in r²SCAN (our DFT code). The gap with vibrations is from one snapshot, so its difference from the gap at rest is noisy. A gap is at Γ. It passes over one filled level for every 20 anions, and up to as many empty ones that are spread over fewer than ten atoms. The optical permittivity is from r²SCAN in VASP.", "check_against_measurements": {"summary": "Barriers for holes were compared with 18 photoemission values from three groups, mostly of simple oxides on GaN. A change of insulator within one group's values was 0.63 eV off, against 1.03 eV for predicting no change, but among the metal oxides alone it was hardly better than predicting no change. Barriers for electrons failed the same check (1.6 eV off, no better than no change), and oxynitrides, the interface's own dipole and the other properties are unchecked.", "properties": {"barrier for holes": {"bar": "missed, with an error in a change of 0.63 eV, where 0.5 was allowed and predicting no change gives 1.03", "least_change_taken_as_resolved": "0.65 eV"}}, "failed": {"barrier for electrons": "an error in a change of 1.63 eV, against a bar of 0.50 and 1.60 for predicting no change"}}, "known_limit": "Against 12 measured cases on GaN and SiC, ten of this method's conduction edges were within about 0.8 eV, as often high as low. MgO's was about 3 eV too low, and that of an oxide of Al and Ti 1.5 eV too high. So a change in the barrier for electrons between insulators was no better than predicting none.", "caveats": ["By our own rule, a cell is partly crystallised if its cations' strongest Bragg peak is over half a perfect crystal's. Glassy ones have 0.15 to 0.4 of it, and some lie between.", "The hybrid's gaps of these glasses can miss those of real films by about 2 eV either way. Silica's is 9.9 eV against a measured 8.9 (Afanas'ev and Stesmans, 2000), and MgO's barriers on GaN are 2.3 eV for holes and 0.1 for electrons, against a measured 1.2 and 2.8 (Supardan and colleagues, 2019)."], "quench_ps": 14.1, "partly_crystallised": false, "density_g_cm3": 4.725, "optical_permittivity_zz": 4.517, "gap_ev": {"r2scan": 3.33, "hse06": 4.177, "dielectric_dependent_pbe0": 4.699, "dielectric_dependent_pbe0_with_vibrations": 4.454}, "cations": {"Al": {"anions_around": 4.583, "median_bond_angstrom": 1.843}, "Zr": {"anions_around": 6.321, "median_bond_angstrom": 2.159}}, "largest_force_left_ev_angstrom": 0.037, "structure_from_learned_potential": {"lattice_angstrom": [[11.122, 0.0, 0.0], [0.0, 11.122, 0.0], [0.0, 0.0, 11.122]], "sites_fractional": [["Zr", 0.2711, 0.0791, 0.5624], ["Zr", 0.8986, 0.4113, 0.5593], ["Al", 0.1217, 0.1849, 0.9513], ["Zr", 0.715, 0.9949, 0.1957], ["O", 0.7841, 0.7157, 0.8313], ["Zr", 0.298, 0.8939, 0.3276], ["Zr", 0.5012, 0.121, 0.3404], ["Zr", 0.332, 0.6821, 0.713], ["N", 0.4456, 0.7762, 0.3613], ["O", 0.1825, 0.6902, 0.5913], ["O", 0.8401, 0.1292, 0.2532], ["Zr", 0.0198, 0.6698, 1.0], ["O", 0.4082, 0.4096, 0.9323], ["Zr", 0.943, 0.5459, 0.2804], ["N", 0.527, 0.0983, 0.9277], ["O", 0.9698, 0.7872, 0.5319], ["O", 0.6265, 0.2404, 0.4061], ["O", 0.8426, 0.5875, 0.635], ["O", 0.1237, 0.0161, 0.6965], ["Zr", 0.5512, 0.8654, 0.4746], ["O", 0.8043, 0.0316, 0.0258], ["Al", 0.6568, 0.3976, 0.723], ["N", 0.5629, 0.5126, 0.2861], ["N", 0.5999, 0.5508, 0.0338], ["O", 0.7796, 0.077, 0.8012], ["Zr", 0.4087, 0.2124, 0.8228], ["Zr", 0.2589, 0.2334, 0.2315], ["Zr", 0.0741, 0.8225, 0.6767], ["O", 0.0282, 0.5265, 0.4486], ["Al", 0.2679, 0.3656, 0.9913], ["Al", 0.4976, 0.5423, 0.9007], ["O", 0.2833, 0.4105, 0.1422], ["O", 0.8529, 0.6398, 0.1271], ["N", 0.6603, 0.0052, 0.38], ["O", 0.2424, 0.4975, 0.3858], ["O", 0.2822, 0.5083, 0.7125], ["Al", 0.1549, 0.3656, 0.4256], ["O", 0.0821, 0.3337, 0.2835], ["O", 0.0603, 0.1673, 0.1061], ["Zr", 0.4898, 0.4288, 0.1402], ["Al", 0.2345, 0.9737, 0.8239], ["O", 0.2268, 0.8208, 0.7759], ["O", 0.6142, 0.8815, 0.8336], ["O", 0.1137, 0.9373, 0.2187], ["Al", 0.3501, 0.762, 0.006], ["Al", 0.1613, 0.6226, 0.453], ["O", 0.4369, 0.2773, 0.2461], ["Zr", 0.7951, 0.1392, 0.4402], ["O", 0.8829, 0.9044, 0.2246], ["N", 0.176, 0.9467, 0.4685], ["Zr", 0.7963, 0.9018, 0.8793], ["O", 0.5756, 0.2692, 0.7739], ["O", 0.9977, 0.201, 0.8327], ["O", 0.0287, 0.686, 0.8091], ["O", 0.7703, 0.3633, 0.8409], ["Zr", 0.9382, 0.0914, 0.7018], ["Zr", 0.9302, 0.2711, 0.1981], ["O", 0.1967, 0.7089, 0.0373], ["O", 0.7053, 0.399, 0.5716], ["O", 0.3955, 0.6167, 0.1327], ["N", 0.1262, 0.3624, 0.9134], ["O", 0.6738, 0.8226, 0.1394], ["O", 0.404, 0.848, 0.1349], ["Zr", 0.025, 0.8892, 0.3811], ["O", 0.8552, 0.2178, 0.6044], ["Zr", 0.7581, 0.4708, 0.0351], ["Al", 0.8035, 0.7612, 0.2205], ["N", 0.4188, 0.0073, 0.4683], ["O", 0.92, 0.9087, 0.7461], ["O", 0.2729, 0.2467, 0.6954], ["O", 0.4682, 0.7705, 0.6311], ["O", 0.883, 0.3062, 0.025], ["Zr", 0.8141, 0.7018, 0.4947], ["O", 0.124, 0.0173, 0.9401], ["Al", 0.4818, 0.9671, 0.8333], ["Al", 0.9475, 0.3602, 0.8817], ["O", 0.9247, 0.0206, 0.4835], ["Zr", 0.687, 0.198, 0.9206], ["N", 0.2938, 0.1943, 0.9958], ["Zr", 0.2324, 0.5964, 0.2086], ["O", 0.8081, 0.5336, 0.4194], ["N", 0.3689, 0.0419, 0.7361], ["N", 0.3274, 0.0651, 0.2408], ["O", 0.9468, 0.8359, 0.9943], ["Zr", 0.6145, 0.7128, 0.7434], ["O", 0.6937, 0.7412, 0.3482], ["O", 0.0795, 0.3352, 0.5613], ["Zr", 0.0047, 0.9833, 0.091], ["O", 0.5579, 0.0747, 0.1662], ["O", 0.6912, 0.7924, 0.589], ["O", 0.9191, 0.718, 0.3302], ["N", 0.1739, 0.7272, 0.3255], ["Zr", 0.4039, 0.0389, 0.0713], ["O", 0.0657, 0.5475, 0.1441], ["N", 0.4231, 0.6878, 0.8762], ["Al", 0.8965, 0.5985, 0.7825], ["O", 0.3554, 0.9185, 0.9324], ["O", 0.8131, 0.4259, 0.2122], ["Zr", 0.6796, 0.4111, 0.3785], ["O", 0.2508, 0.2315, 0.4201], ["O", 0.9107, 0.5266, 0.9299], ["N", 0.5817, 0.5363, 0.7582], ["Zr", 0.1613, 0.3858, 0.7254], ["O", 0.9725, 0.439, 0.7349], ["O", 0.8659, 0.31, 0.3937], ["Zr", 0.539, 0.7031, 0.2236], ["O", 0.6374, 0.3156, 0.0597]]}, "structure_after_r2scan": {"lattice_angstrom": [[11.032, 0.018, 0.109], [0.018, 11.224, 0.063], [0.109, 0.063, 11.133]], "sites_fractional": [["Zr", 0.2759, 0.0866, 0.5667], ["Zr", 0.9044, 0.4133, 0.5566], ["Al", 0.1209, 0.1888, 0.9555], ["Zr", 0.7122, 0.9978, 0.1969], ["O", 0.7888, 0.7193, 0.8245], ["Zr", 0.2939, 0.892, 0.3356], ["Zr", 0.4949, 0.1235, 0.3432], ["Zr", 0.3227, 0.6879, 0.7156], ["N", 0.4421, 0.7774, 0.3649], ["O", 0.1854, 0.6968, 0.5834], ["O", 0.8324, 0.1348, 0.249], ["Zr", 0.0205, 0.6686, 0.9944], ["O", 0.4048, 0.405, 0.921], ["Zr", 0.9326, 0.5504, 0.28], ["N", 0.5248, 0.0963, 0.9311], ["O", 0.9663, 0.7886, 0.5281], ["O", 0.6236, 0.2402, 0.4073], ["O", 0.8476, 0.5846, 0.6354], ["O", 0.13, 0.0364, 0.6945], ["Zr", 0.5505, 0.8634, 0.4761], ["O", 0.805, 0.0319, 0.0241], ["Al", 0.6637, 0.3939, 0.7284], ["N", 0.5613, 0.5112, 0.2853], ["N", 0.5948, 0.5415, 0.0254], ["O", 0.7771, 0.0745, 0.8021], ["Zr", 0.4113, 0.2143, 0.8291], ["Zr", 0.258, 0.2258, 0.2149], ["Zr", 0.091, 0.8534, 0.6379], ["O", 0.018, 0.5382, 0.4458], ["Al", 0.2664, 0.3689, 0.991], ["Al", 0.4955, 0.5361, 0.8935], ["O", 0.2834, 0.4152, 0.1391], ["O", 0.8441, 0.6399, 0.1308], ["N", 0.6558, 0.0074, 0.3805], ["O", 0.2392, 0.4975, 0.3843], ["O", 0.2828, 0.5145, 0.7082], ["Al", 0.1772, 0.3544, 0.4252], ["O", 0.0989, 0.3117, 0.2909], ["O", 0.0582, 0.1644, 0.1085], ["Zr", 0.4871, 0.4304, 0.1418], ["Al", 0.2357, 0.9761, 0.8241], ["O", 0.2177, 0.8302, 0.7685], ["O", 0.6152, 0.8808, 0.8351], ["O", 0.1118, 0.9378, 0.2146], ["Al", 0.3527, 0.7578, 0.0071], ["Al", 0.1576, 0.6216, 0.4517], ["O", 0.4329, 0.2746, 0.2408], ["Zr", 0.7946, 0.1384, 0.4387], ["O", 0.8797, 0.9035, 0.219], ["N", 0.1686, 0.9406, 0.4784], ["Zr", 0.8023, 0.899, 0.8723], ["O", 0.578, 0.2681, 0.7786], ["O", 0.9924, 0.2033, 0.8473], ["O", 0.039, 0.67, 0.8177], ["O", 0.7727, 0.3537, 0.8471], ["Zr", 0.9409, 0.1001, 0.7158], ["Zr", 0.9341, 0.2729, 0.2056], ["O", 0.1969, 0.7066, 0.0401], ["O", 0.7145, 0.3885, 0.5772], ["O", 0.3959, 0.6195, 0.1338], ["N", 0.1264, 0.3627, 0.9128], ["O", 0.6679, 0.8254, 0.1437], ["O", 0.407, 0.8446, 0.1334], ["Zr", 0.0151, 0.8822, 0.3655], ["O", 0.8696, 0.2085, 0.5978], ["Zr", 0.7558, 0.4689, 0.0407], ["Al", 0.7963, 0.7633, 0.2207], ["N", 0.4152, 0.0027, 0.4697], ["O", 0.9326, 0.9156, 0.7411], ["O", 0.2789, 0.2522, 0.7001], ["O", 0.4649, 0.7678, 0.6329], ["O", 0.8882, 0.314, 0.0352], ["Zr", 0.8131, 0.6999, 0.4987], ["O", 0.1259, 0.0238, 0.9378], ["Al", 0.4841, 0.9688, 0.8341], ["Al", 0.9464, 0.3623, 0.8863], ["O", 0.9193, 0.0132, 0.4529], ["Zr", 0.6884, 0.195, 0.9281], ["N", 0.2916, 0.198, 0.0078], ["Zr", 0.2281, 0.597, 0.2064], ["O", 0.7985, 0.5347, 0.4223], ["N", 0.3724, 0.0459, 0.7385], ["N", 0.3243, 0.0597, 0.2422], ["O", 0.9488, 0.8364, 0.9899], ["Zr", 0.6107, 0.7124, 0.7475], ["O", 0.6882, 0.7423, 0.3524], ["O", 0.0905, 0.3463, 0.5576], ["Zr", 0.0019, 0.9843, 0.0854], ["O", 0.5547, 0.0758, 0.1688], ["O", 0.6896, 0.7921, 0.5914], ["O", 0.9121, 0.7218, 0.3286], ["N", 0.1714, 0.7279, 0.3234], ["Zr", 0.4046, 0.0293, 0.0747], ["O", 0.0611, 0.5418, 0.1481], ["N", 0.4229, 0.6841, 0.8743], ["Al", 0.901, 0.5995, 0.7815], ["O", 0.3542, 0.9148, 0.9311], ["O", 0.8085, 0.4247, 0.2181], ["Zr", 0.6769, 0.4097, 0.3809], ["O", 0.2743, 0.2255, 0.4308], ["O", 0.903, 0.5254, 0.9298], ["N", 0.5916, 0.5354, 0.7574], ["Zr", 0.1651, 0.39, 0.7246], ["O", 0.9719, 0.4328, 0.7348], ["O", 0.8703, 0.3107, 0.3932], ["Zr", 0.5351, 0.7051, 0.2283], ["O", 0.6365, 0.3117, 0.0633]]}, "run_times": ["r²SCAN and HSE06 on the channel's crystal in our DFT code (4 atoms): 11 s on 16 vCPUs (Intel Xeon).", "melt, quench and vibrations of the glass with PET-MAD, 6 runs (107 atoms): 2,417 to 2,640 s each on 4 vCPUs (AMD EPYC).", "r²SCAN relaxation of the glass in our DFT code, 6 runs (107 atoms): 113 to 660 s each on 16 vCPUs (AMD EPYC, Intel Xeon).", "levels of the glass in our DFT code, once with HSE06 and twice with dielectric-dependent PBE0, 6 runs (107 atoms): 195 to 396 s each on 16 vCPUs (AMD EPYC).", "melt and quench of the insulator on the channel with PET-MAD, 10 runs (291 atoms): 698 to 1,657 s each on 16 vCPUs (AMD EPYC, Intel Xeon).", "r²SCAN relaxation of the stack in our DFT code, 10 runs (381 atoms): 311 to 2,048 s each on 16 vCPUs (AMD EPYC, Intel Xeon)."]}